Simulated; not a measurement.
{"formula": "LaPtO3", "space_group": "Pbcm", "property": "effective masses", "method": {"name": "r²SCAN without spin–orbit coupling or phonons, as the bare bands' conductivity masses, averaged over each edge's carriers at 300 K", "program": "The DFT code and BoltzTraP2 26.3.1"}, "notes": ["A carrier's mass is the harmonic mean over directions.", "The distance to the next band is the least at one k-point, among the states within 0.1 eV of the edge.", "The moments are held in their order, which a real crystal may have lost at 300 K. Another order, even of nearly the same energy, can halve or double a heavy mass.", "Values are capped at 50 mₑ. A heavier mass is only rough, and the interpolation's noise can make it far too light.", "Coordinates of k are in the reciprocal axes of the conventional cell.", "The remaining notes are on the crystal's structure and ground state.", "With spin–orbit coupling a gap in r²SCAN is usually too narrow, so it needn't be nearer the real one than the gap without.", "r²SCAN can choose the wrong magnetic order, or give one to a crystal that really has none."], "caution": "Some of these results are doubtful; see the notes after them.", "structure": {"cell": {"a": 4.054, "b": 13.081, "c": 5.648}, "sites": [["La", "4d", 0.2364, 0.0814, 0.25], ["Pt", "4d", 0.4326, 0.8314, 0.25], ["O", "4c", 0.36, 0.25, 0], ["O", "8e", 0.2441, 0.5791, 0.5085]], "relaxed_in": "r²SCAN", "starting_structure": "a calculated one from the Alexandria database"}, "values": {"electron_mass_mₑ": 2.7, "electron_masses_by_direction_mₑ": {"along c": 0.96, "along a": 12, "along b": "over 50"}, "electron_density_of_states_mass_mₑ": 5.6, "effective_density_of_conduction_states_at_300_K_per_cm3": 3.3e+20, "conduction_bottom_at": "zone-boundary point k = (0.5, 0.5, 0)", "distance_to_the_next_conduction_band_of_its_spin_eV": 0.47, "hole_mass_mₑ": 5.5, "hole_masses_by_direction_mₑ": {"along b": 2.9, "along c": 5.9, "along a": 42}, "hole_density_of_states_mass_mₑ": 14, "effective_density_of_valence_states_at_300_K_per_cm3": 1.3e+21, "valence_top_at": "near k = (0.5, 0.5, 0.17)", "distance_to_the_next_valence_band_of_its_spin_eV": 0.0}, "ground_state": {"method": "r²SCAN", "program": "dft", "energy_above_hull_meV_per_atom": 54, "magnetic_order": "antiferromagnetic"}, "notes_on_the_results": {"notes": ["Spin–orbit coupling, which is left out, takes much of r²SCAN's gap, so the real masses may be far from these, and even several times lighter.", "Electrons, whose edge lies at the zone-boundary point k = (0.5, 0.5, 0): 0.96 mₑ along c, 12.5 along a and 260 along b, with a harmonic mean of 2.68. Their density-of-states mass, with all bands and valleys, is 5.61 mₑ. At the edge's own wavevector, the next band of its spin lies 0.60 eV higher. Among the states within 0.1 eV of the edge, that vertical distance falls to about 0.47 eV.", "HSE06 puts the conduction bottom near k = (0.2, 0, 0), so the electrons' masses may differ from these.", "HSE06 puts the valence top near k = (0.47, 0, 0), so the holes' masses may differ from these.", "The gap of these bands, 0.17 eV, is well under HSE06's, 1.00, but HSE06 can overstate the gaps of such compounds, so either may be the nearer.", "The real crystal may be a metal, without these band edges.", "The remaining notes are on the crystal's structure and ground state.", "Without a U, the gap in r²SCAN of a compound with moments on an open d shell can be several times too narrow.", "The moments vanish in a run with spin–orbit coupling, so the magnetic order that is given may exist only without it."], "on_the_method": {"known_error": "We have no test on magnets or on bands as narrow as its holes', whose masses depend strongly on the functional, and whose real carriers often hop as small polarons."}}, "run_times": {"this_property": ["r²SCAN single point with band energies, 7 runs (20 atoms, 300 k-points, spin-polarised): from 2.7 min (bands at 2 k-points) to 6.6 min (bands at 320 k-points) on 16 vCPUs, summing to 30 min.", "BoltzTraP2, band interpolation and Boltzmann transport (20 atoms, 18 bands, 610 irreducible k-points): 22 s on 4 vCPUs (AMD EPYC).", "Together these used 8.0 vCPU-hours."]}}